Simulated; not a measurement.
{"formula": "BaYIn", "space_group": "P4/nmm", "property": "magnetic ground state among collinear orders", "method": {"name": "r²SCAN", "program": "dft", "known_error": "On metals with no moment on V to Ni or in an f shell in our tests, it told rightly whether a magnet has a net moment or is an antiferromagnet in 4 of 7, gave moments to 7 of 18 that have no magnetic order, and made weak magnets' moments several times too large. Its competing phases and elements may have used one too. Put on one zero, their energies agreed within 0.13 meV per atom in nine of ten, but about one magnetic run in fifty ended in another state."}, "structure": {"origin_choice": 2, "cell": {"a": 5.347, "c": 8.146}, "sites": [["Ba", "2c", 0.25, 0.25, 0.3617], ["Y", "2a", 0.75, 0.25, 0], ["In", "2c", 0.25, 0.25, 0.7946]], "relaxed_in": "r²SCAN", "starting_structure": "a calculated one from the Alexandria database"}, "values": {"magnetic_order": "none", "kind_of_order_is_decided_in_this_method": true, "net_moment_μB_per_formula_unit": 0.0}, "ground_state": {"method": "r²SCAN", "program": "dft", "energy_above_hull_meV_per_atom": 10}, "notes_on_the_results": {"notes": ["No lower state came from starting with parallel or opposed spins."]}}